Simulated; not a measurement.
{"formula": "Rb2YScTe4", "space_group": "P2/m", "property": "point defect", "of": {"defect": "Sc vacancy"}, "method": {"name": "HSE06 supercell at one k-point, with the atoms held where r²SCAN+rVV10 left them after a search in PBEsol, and corrected for its size", "program": "VASP 6.6.1, with our DFT code for the band gap and the permittivities, and pydefect 0.10.1 for the correction", "known_error": "This sort of defect wasn't checked systematically, but donors' levels deeper than 0.1 eV were 0.3 eV from measured ones on average, and anion vacancies' 0.5 eV; it binds localised holes less deeply than our study in r²SCAN, by up to 2 eV in the widest gaps."}, "notes": ["Charges from +3 to −3 were calculated, in a supercell of 48 atoms whose images lie 9.8 Å apart. There, at one mean-value k-point, away from Γ, VASP relaxed 44 defect structures with PBEsol, and then, with r²SCAN+rVV10, the best at each charge that the defect held. A relaxation stops, often at its first step in the second functional, once it is predicted to gain under 4 meV more in the first or 8 meV in the second, and that gain is counted. One that runs out of steps may have up to 50 meV left. The size correction (after Kumagai and Oba) uses a static permittivity of 7.7 to 15.2 by axis.", "At a charge of −1 or above, the vacancy's holes can bond the anions around it in many ways. So further starting structures brought those anions together, or moved one towards the empty site. The most promising new structures, if any, were also relaxed in r²SCAN+rVV10, and count where it finds them clearly lower. A still lower one isn't ruled out.", "The remaining notes are on the crystal's structure and ground state.", "The gap in r²SCAN+rVV10 is typically 20 to 30% too narrow, by our tests.", "With spin–orbit coupling a gap in r²SCAN+rVV10 is usually too narrow, so it needn't be nearer the real one than the gap without."], "caution": "Some of these results are doubtful; see the notes after them.", "values": {"host_band_gap_eV": 1.76, "stable_charges": null, "transition_levels": [{"charges": "+1/-1", "above_valence_band_eV": null, "below_conduction_band_eV": null}, {"charges": "-1/-3", "above_valence_band_eV": 0.81, "below_conduction_band_eV": 0.96}]}, "structure": {"cell": {"a": 7.622, "b": 4.396, "c": 8.789, "beta": 106.77}, "sites": [["Rb", "1a", 0, 0, 0], ["Rb", "1e", 0.5, 0.5, 0], ["Y", "1f", 0, 0.5, 0.5], ["Sc", "1g", 0.5, 0, 0.5], ["Te", "2m", 0.2433, 0, 0.6993], ["Te", "2n", 0.2786, 0.5, 0.306]], "relaxed_in": "r²SCAN+rVV10", "starting_structure": "a calculated one from the Alexandria database"}, "ground_state": {"method": "r²SCAN+rVV10", "program": "our DFT code", "energy_above_hull_meV_per_atom": 8, "magnetic_order": "none"}, "notes_on_the_results": {"notes": ["VASP then ran HSE06 on five of the defect's structures and on the perfect cell, with the atoms held. Those are the states that were stable in r²SCAN or might become so, and the hybrid hasn't tested any other charge. The valence-band top is the perfect cell's highest level, moved by r²SCAN's step from its k-point to the true top, and the gap of 1.8 eV is HSE06's by our DFT code. These values leave out spin–orbit coupling, which narrows the ground state's gap by 0.29 eV.", "As the Fermi level rises through the gap, the defect's charge seems to go from +1 to −1, then −3. (+1/−1) isn't settled: at a charge of 0, its hole might trap itself in so polar a crystal, and no distortion that would trap it was calculated. Whatever that state's energy, the charges +1 and −1 cross 0.76 eV above the valence-band top and 1.01 eV below the conduction-band bottom, so the acceptor level is at least that deep. The charge of +1 may not be stable at all, since the state at a charge of 0 may lie lower. (−1/−3) lies 0.81 eV above the valence-band top and 0.96 eV below the conduction-band bottom. It takes more than one electron at once, but there the charge −2 lies 0.02 eV higher, so near that a negative U isn't shown.", "Counting from the valence-band top, the study from r²SCAN+rVV10's energies, in the same gap, has (+1/−2) unsettled at 0.58 eV; (−2/−3) at 1.00 eV. That study's energy at a charge of −2 isn't plain r²SCAN's, whose self-interaction tends to spread a carrier. The trapped hole's energy is taken from its orbital, as calculated in the same structure without that carrier.", "At a charge of −3, its 6 nearest Te (at first 2.98 Å away) move about 0.15 Å outwards. At a charge of −1, its 6 nearest Te (at first 2.98 Å away) move by up to 0.2 Å outwards and 0.5 Å inwards, and two Te have formed a bond of 2.81 Å. At a charge of +1, one Te atom nearby moves 2.5 Å, into the empty site, and then has 4 Te at 2.99 to 3.08 Å.", "With self-interaction taken out, the study in r²SCAN traps a hole 1.00 eV from the valence-band top, at a charge of −2. Methods can differ by half an eV or more on such a carrier, even on one structure.", "At a charge of +1 it has in effect become Te on Sc's site beside a vacancy of Te. No barrier to that change was calculated, so a plain vacancy may persist, with other levels. Only the nearest neighbours are listed, so longer bonds may be left out."]}, "run_times": {"this_property": ["Our DFT code, r²SCAN single point, 2 runs (8 atoms): 12 s (36 k-points) and 16 s (140 k-points) on 4 vCPUs (Intel Xeon).", "Our DFT code, r²SCAN single point with band energies (8 atoms, 36 k-points, bands at 96 k-points): 5 s on 16 vCPUs (AMD EPYC).", "Our DFT code, r²SCAN single point with band energies, 2 runs (8 atoms): 12 s (36 k-points, bands at 21 k-points) and 15 s (72 k-points, bands at 4 k-points) on 4 vCPUs (Intel Xeon).", "Our DFT code, HSE06 single point with band energies (8 atoms, 48 k-points, bands at 2 k-points): 2.4 min on 16 vCPUs (Intel Xeon).", "Our DFT code, r²SCAN DFPT Γ-point phonons, permittivity and Born charges with their ground state (8 atoms, 80 k-points, further k-points of its own for the field's response): 43 s on 16 vCPUs (AMD EPYC).", "pydefect, finite-size charge corrections, 58 runs: 2 to 5 s each on 4 vCPUs, summing to 2.5 min.", "Its runs, timed or not, include those on the perfect crystal, and the semilocal search for the defect's structures."]}}